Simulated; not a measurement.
{"formula": "Sn13O10F6", "space_group": "C2/c", "property": "Bader charges", "method": {"name": "r²SCAN, with Bader's analysis of the density", "program": "our DFT code", "known_error": "In our tests on over 100 crystals, our DFT code's and VASP's mean charges of an element differed by 0.01 e in the median, and by about 0.3 e at most, in perchlorates, where our DFT code's match a calculation with all the electrons."}, "notes": ["A Bader charge is not an oxidation state: in a salt it's usually smaller, and in an alloy it also counts how the atoms share the space.", "Our own script averages the atoms' charges, and gives any maximum of the density on a bond between two like atoms of a non-metal or metalloid to those atoms.", "The values leave out spin–orbit coupling.", "The remaining notes are on the crystal's structure and ground state.", "The gap in r²SCAN is typically 20 to 30% too narrow, by our tests."], "caution": "The crystal's structure or ground state is in some doubt; see the notes after the results.", "values": {"mean_charges_e": {"Sn": 1.4, "O": -1.33, "F": -0.82}, "mean_basin_volumes_Å3": {"Sn": 27.6, "O": 13.3, "F": 17.2}}, "structure": {"cell": {"a": 14.868, "b": 7.437, "c": 22.221, "beta": 94.62}, "sites": [["Sn", "4e", 0, 0.138, 0.25], ["Sn", "8f", 0.0385, 0.2235, 0.0197], ["Sn", "8f", 0.0934, 0.114, 0.6333], ["Sn", "8f", 0.0963, 0.2964, 0.7977], ["Sn", "8f", 0.1366, 0.029, 0.4081], ["Sn", "8f", 0.1679, 0.3764, 0.1539], ["Sn", "8f", 0.2288, 0.4101, 0.9443], ["O", "8f", 0.006, 0.0404, 0.9415], ["O", "8f", 0.0288, -0.0544, 0.3204], ["O", "8f", 0.1375, 0.1474, 0.1011], ["O", "8f", 0.1689, 0.1679, 0.9821], ["O", "8f", 0.1956, 0.2024, 0.8631], ["F", "8f", 0.0359, 0.4019, 0.8686], ["F", "8f", 0.1341, 0.0411, 0.2248], ["F", "8f", 0.1762, 0.509, 0.5698]], "relaxed_in": "r²SCAN", "starting_structure": "a calculated one from the Materials Project"}, "ground_state": {"method": "r²SCAN", "program": "our DFT code", "energy_above_hull_meV_per_atom": 76, "magnetic_order": "none"}, "notes_on_the_results": {"notes": ["The basins leave out 3% of the cell, where the density is under 0.001 electrons per bohr³.", "The remaining notes are on the crystal's structure and ground state.", "The crystal's relaxation moved far from the starting structure."]}, "run_times": {"this_property": ["Our DFT code, r²SCAN single point with Bader charges (58 atoms, 50 k-points): 2.1 min on 16 vCPUs (Intel Xeon)."]}}